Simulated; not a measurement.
{"formula": "Co2Al5", "space_group": "P6_3/mmc", "property": "magnetic order and moments", "units": {"net spin moment": "μB per formula unit", "spin moment of Co": "μB"}, "notes": ["An atom's calculated moment is the spin within a sphere whose radius is about 0.4 of its shortest bond. That isn't what is measured: in an ionic crystal it leaves out part of the ion's spin, a tenth in one test. So no difference from a measured moment is worked out.", "The measured volume is a single paper's, mostly at room temperature, and other papers' can differ from it by 1 or 2%.", "A hybrid's magnetic order is among a few collinear orders from r²SCAN's search.", "A ground state's net spin moment is of the spins alone.", "A ground state's spin moment of Co is of the spin within an atomic sphere.", "A ground state's magnetic order is among collinear orders.", "The starting structure is a measured one from the Crystallography Open Database, with 28 atoms in the primitive cell.", "Each ground state has the lowest of a few collinear magnetic orders, which needn't be the real crystal's.", "A method without structure_from relaxed the crystal itself. Its time sums all of its runs on this crystal, with any search of magnetic orders. A method with structure_from starts from that ground state, whose runs its time leaves out, and so does one with relaxed_again_from, which then relaxes the crystal by its own method. Runs on elements and free atoms, which many crystals share, are mostly left out too. Machines differ, so like runs' times can differ severalfold. K-points are counted before symmetry."], "calculated": {"the local density approximation": [{"method": "LDA", "program": "our DFT code", "values": {"magnetic order": "none", "net spin moment": 0.0, "spin moment of Co": 0.0}, "volume_above_measured_percent": -4.2, "vCPU_hours": 0.81, "longest_run": "Our DFT code, LDA single point (56 atoms, 90 k-points, spin-polarised, light settings): 61 s on 16 vCPUs (AMD EPYC)"}], "GGAs": [{"method": "AM05", "program": "VASP 6.6.1", "values": {"magnetic order": "none", "net spin moment": 0.0, "spin moment of Co": 0.0}, "volume_above_measured_percent": -1.7}, {"method": "BLYP", "program": "our DFT code", "values": {"magnetic order": "none", "net spin moment": 0.0, "spin moment of Co": 0.0}, "volume_above_measured_percent": 4.4, "vCPU_hours": 0.73, "longest_run": "Our DFT code, BLYP single point (28 atoms, 5×5×5 k-mesh, spin-polarised, light settings): 41 s on 4 vCPUs (Intel Xeon)"}, {"method": "PBE", "program": "our DFT code", "values": {"magnetic order": "none", "net spin moment": 0.0, "spin moment of Co": 0.0}, "volume_above_measured_percent": 1.2, "vCPU_hours": 0.83, "longest_run": "Our DFT code, PBE single point (28 atoms, 5×5×5 k-mesh, spin-polarised, light settings): 49 s on 4 vCPUs (Intel Xeon)"}, {"method": "PBEsol", "program": "our DFT code", "values": {"magnetic order": "none", "net spin moment": 0.0, "spin moment of Co": 0.0}, "volume_above_measured_percent": -1.5, "vCPU_hours": 0.7, "longest_run": "Our DFT code, PBEsol single point (28 atoms, 5×5×5 k-mesh, spin-polarised, light settings): 49 s on 4 vCPUs (Intel Xeon)"}, {"method": "revPBE", "program": "our DFT code", "values": {"magnetic order": "none", "net spin moment": 0.0, "spin moment of Co": 0.0}, "volume_above_measured_percent": 2.8, "vCPU_hours": 0.91, "longest_run": "Our DFT code, revPBE single point (56 atoms, 90 k-points, spin-polarised, light settings): 70 s on 16 vCPUs (AMD EPYC)"}, {"method": "RPBE", "program": "our DFT code", "values": {"magnetic order": "none", "net spin moment": 0.0, "spin moment of Co": 0.0}, "volume_above_measured_percent": 3.3, "vCPU_hours": 1.1, "longest_run": "Our DFT code, RPBE single point (28 atoms, 5×5×5 k-mesh, spin-polarised, light settings): 74 s on 4 vCPUs (Intel Xeon)"}], "GGAs with dispersion forces": [{"method": "BEEF-vdW", "program": "VASP 6.6.1", "values": {"magnetic order": "none", "net spin moment": 0.0, "spin moment of Co": 0.0}, "volume_above_measured_percent": 1.3}, {"method": "optB86b-vdW", "program": "VASP 6.6.1", "values": {"magnetic order": "none", "net spin moment": 0.0, "spin moment of Co": 0.0}, "volume_above_measured_percent": -0.1}, {"method": "optB88-vdW", "program": "VASP 6.6.1", "values": {"magnetic order": "none", "net spin moment": 0.0, "spin moment of Co": 0.0}, "volume_above_measured_percent": 0.8}, {"method": "PBE+D3", "program": "our DFT code", "values": {"magnetic order": "none", "net spin moment": 0.0, "spin moment of Co": 0.0}, "volume_above_measured_percent": -2.4, "vCPU_hours": 0.87, "longest_run": "Our DFT code, PBE+D3 single point (56 atoms, 90 k-points, spin-polarised, light settings): 58 s on 16 vCPUs (AMD EPYC)"}, {"method": "rev-vdW-DF2", "program": "VASP 6.6.1", "values": {"magnetic order": "none", "net spin moment": 0.0, "spin moment of Co": 0.0}, "volume_above_measured_percent": 0.1}, {"method": "revPBE+D3", "program": "our DFT code", "values": {"magnetic order": "none", "net spin moment": 0.0, "spin moment of Co": 0.0}, "volume_above_measured_percent": -4.1, "vCPU_hours": 0.98, "longest_run": "Our DFT code, revPBE+D3 single point (28 atoms, 5×5×5 k-mesh, spin-polarised, light settings): 70 s on 4 vCPUs (Intel Xeon)"}, {"method": "rVV10", "program": "VASP 6.6.1", "values": {"magnetic order": "none", "net spin moment": 0.0, "spin moment of Co": 0.0}, "volume_above_measured_percent": 1.6}, {"method": "vdW-DF-cx", "program": "VASP 6.6.1", "values": {"magnetic order": "none", "net spin moment": 0.0, "spin moment of Co": 0.0}, "volume_above_measured_percent": -0.5}, {"method": "vdW-DF2", "program": "VASP 6.6.1", "values": {"magnetic order": "none", "net spin moment": 0.0, "spin moment of Co": 0.0}, "volume_above_measured_percent": 5.4}, {"method": "vdW-DF3-opt2", "program": "VASP 6.6.1", "values": {"magnetic order": "none", "net spin moment": 0.0, "spin moment of Co": 0.0}, "volume_above_measured_percent": -0.3}], "meta-GGAs": [{"method": "LAK", "program": "VASP 6.6.1", "values": {"magnetic order": "none", "net spin moment": 0.0, "spin moment of Co": 0.0}, "volume_above_measured_percent": 0.3}, {"method": "MS2", "program": "VASP 6.6.1", "values": {"magnetic order": "none", "net spin moment": 0.0, "spin moment of Co": 0.0}, "volume_above_measured_percent": -1.3}, {"method": "OFR2", "program": "VASP 6.6.1", "values": {"magnetic order": "none", "net spin moment": 0.0, "spin moment of Co": 0.0}, "volume_above_measured_percent": -1.8}, {"method": "revTPSS", "program": "VASP 6.6.1", "values": {"magnetic order": "none", "net spin moment": 0.0, "spin moment of Co": 0.0}, "volume_above_measured_percent": -1.7}, {"method": "r²SCAN", "program": "our DFT code", "values": {"magnetic order": "none", "net spin moment": 0.0, "spin moment of Co": 0.0}, "volume_above_measured_percent": -1.4, "vCPU_hours": 0.77, "longest_run": "Our DFT code, r²SCAN single point with band energies (28 atoms, 150 k-points, bands at 80 k-points): 1.8 min on 4 vCPUs (Intel Xeon)"}, {"method": "r²SCAN", "program": "VASP 6.6.1", "values": {"magnetic order": "none", "net spin moment": 0.0, "spin moment of Co": 0.0}, "volume_above_measured_percent": -1.7}, {"method": "r²SCAN+D3", "program": "our DFT code", "values": {"magnetic order": "none", "net spin moment": 0.0, "spin moment of Co": 0.0}, "volume_above_measured_percent": -2.9, "vCPU_hours": 1.0, "longest_run": "Our DFT code, r²SCAN+D3 single point (56 atoms, 90 k-points, spin-polarised, light settings): 56 s on 16 vCPUs (AMD EPYC)"}, {"method": "r²SCAN+D4", "program": "our DFT code", "values": {"magnetic order": "none", "net spin moment": 0.0, "spin moment of Co": 0.0}, "volume_above_measured_percent": -2.4, "vCPU_hours": 1.1, "longest_run": "Our DFT code, r²SCAN+D4 single point (56 atoms, 90 k-points, spin-polarised, light settings): 57 s on 16 vCPUs (AMD EPYC)"}, {"method": "r²SCAN+rVV10", "program": "our DFT code", "values": {"magnetic order": "none", "net spin moment": 0.0, "spin moment of Co": 0.0}, "volume_above_measured_percent": -1.9, "vCPU_hours": 1.1, "longest_run": "Our DFT code, r²SCAN+rVV10 single point (56 atoms, 90 k-points, spin-polarised, light settings): 74 s on 16 vCPUs (Intel Xeon)"}], "hybrid functionals": [{"method": "B3LYP", "program": "our DFT code", "values": {"magnetic order": "none", "net spin moment": 0.0, "spin moment of Co": 0.0}, "volume_above_measured_percent": 0.4, "vCPU_hours": 12, "longest_run": "Our DFT code, B3LYP relaxation (28 atoms, 4×4×4 k-mesh, 5 steps): 16 min on 16 vCPUs (Intel Xeon)"}, {"method": "HSE06", "program": "our DFT code", "values": {"magnetic order": "none", "net spin moment": 0.0, "spin moment of Co": 0.0}, "volume_above_measured_percent": -2.1, "vCPU_hours": 8.9, "longest_run": "Our DFT code, HSE06 relaxation (28 atoms, 4×4×4 k-mesh, 5 steps): 12 min on 16 vCPUs (Intel Xeon)"}, {"method": "HSE06+D3", "program": "our DFT code", "values": {"magnetic order": "none", "net spin moment": 0.0, "spin moment of Co": 0.0}, "volume_above_measured_percent": -6.2, "vCPU_hours": 11, "longest_run": "Our DFT code, HSE06+D3 single point (28 atoms, 4×4×4 k-mesh, spin-polarised): 9.3 min on 32 vCPUs (Intel Xeon)"}, {"method": "HSEsol", "program": "our DFT code", "values": {"magnetic order": "none", "net spin moment": 0.0, "spin moment of Co": 0.0}, "volume_above_measured_percent": -3.8, "vCPU_hours": 8.0, "longest_run": "Our DFT code, HSEsol relaxation (28 atoms, 4×4×4 k-mesh, 5 steps): 7.3 min on 16 vCPUs (AMD EPYC)"}, {"method": "PBE0", "program": "our DFT code", "values": {"magnetic order": "none", "net spin moment": 0.0, "spin moment of Co": 0.0}, "volume_above_measured_percent": -2.3, "vCPU_hours": 13, "longest_run": "Our DFT code, PBE0 relaxation (28 atoms, 4×4×4 k-mesh, 4 steps): 16 min on 16 vCPUs (Intel Xeon)"}, {"method": "r²SCAN0", "program": "our DFT code", "qualified_as": {"magnetic order": "its energy against the other sort of order wasn't established"}, "values": {"magnetic order": "ferromagnetic", "net spin moment": 0.2, "spin moment of Co": 0.54}, "volume_above_measured_percent": -2.9, "vCPU_hours": 43, "longest_run": "Our DFT code, r²SCAN0 relaxation (28 atoms, 4×4×4 k-mesh, spin-polarised, 4 steps): 35 min on 32 vCPUs (Intel Xeon)"}, {"method": "r²SCANh", "program": "our DFT code", "values": {"magnetic order": "none", "net spin moment": 0.0, "spin moment of Co": 0.0}, "volume_above_measured_percent": -2.4, "vCPU_hours": 9.4, "longest_run": "Our DFT code, r²SCANh single point (28 atoms, 4×4×4 k-mesh, spin-polarised): 10 min on 32 vCPUs (AMD EPYC)"}]}, "without_a_value": [{"methods": ["SCAN in VASP"], "why": "Our set-up doesn't run it."}, {"methods": ["PBE+U in our DFT code"], "why": "Our set-up doesn't run it: PBE+U's Hubbard U and elements' energies were fitted to oxides, and don't hold in an alloy."}]}